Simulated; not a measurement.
{"formula": "RhCu2", "space_group": "P-3m1", "property": "altermagnetism and spin splitting", "method": {"name": "r²SCAN", "program": "dft", "known_error": "Its classing of a given order agreed with a second analysis for all 137 antiferromagnets in our tests, so it is as sure as the calculated order and structure."}, "caution": "The crystal's structure or ground state is in some doubt; see the notes after the results.", "values": {"is_altermagnet": false, "largest_spin_moment_within_a_sphere_μB": 0.29}, "structure": {"cell": {"a": 2.617, "c": 6.279}, "sites": [["Rh", "1a", 0, 0, 0], ["Cu", "2d", "1/3", "2/3", 0.3408]], "relaxed_in": "r²SCAN", "starting_structure": "a calculated one from the Alexandria database"}, "ground_state": {"method": "r²SCAN", "program": "dft", "energy_above_hull_meV_per_atom": 34, "magnetic_order": "antiferromagnetic", "kind_of_order_is_decided_in_this_method": false}, "notes_on_the_results": {"notes": ["In the calculated order, spins are parallel out to 5.23 Å, and opposed in all of the Rh–Rh pairs at 6.28 Å and in all at 6.80 Å. The real crystal's pattern can be another.", "It isn't an altermagnet, since a translation takes one spin's atoms to the other's, which makes the two spins' bands the same at every k-point. None of the orders that were searched is one.", "The remaining notes are on the crystal's structure and ground state.", "The magnetic order is undecided, since the lowest states are too close to rank with confidence. DFT often gives a metal weak moments that the real one lacks, so this one's may not be real."]}}